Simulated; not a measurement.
{"formula": "Pr2NiZrO6", "space_group": "P2_1/c", "property": "band gap and magnetic moments under pressure", "method": {"name": "r²SCAN+U (U = 2.4 eV on Ni), from cells of slightly less and more volume with the shape and atoms relaxed, at 0 K", "program": "our DFT code", "known_error": "In our tests of r²SCAN on nine mostly stiff crystals without moments, the gap's dE/d ln V was on average 1.0 eV from the measured one and its dE/dP 7 meV per GPa, though a soft crystal's error per GPa can be many times that, and those tests say nothing of a magnet's slopes; none of those tests used our PAW files with 4f in the core."}, "notes": ["The remaining notes are on the crystal's structure and ground state.", "Pr is calculated as trivalent, with its 4f electrons held in the core, so their moment and levels are left out. Its PAW file is pslibrary's, regenerated with an added f projector that was set by agreement with VASP.", "Pr's filled 4f level can really lie above the anions' bands, and narrow the gap greatly.", "In our tests on oxides of divalent Mn or Ni, the gap in r²SCAN with a U was mostly too narrow, by up to 1.8 eV.", "r²SCAN+U can choose the wrong magnetic order, or give one to a crystal that really has none."], "caution": "Some of these results are doubtful; see the notes after them.", "values": {"gap_slope_with_pressure_meV_per_GPa": null, "gap_slope_with_log_volume_eV": null, "least_direct_gap_slope_with_log_volume_eV": null, "log_moment_slope_with_log_volume": 0.0, "hydrostatic_bulk_modulus_GPa": 165}, "structure": {"cell": {"a": 5.595, "b": 5.804, "c": 9.717, "beta": 124.47}, "sites": [["Pr", "4e", 0.2329, 0.056, 0.7486], ["Ni", "2a", 0, 0, 0], ["Zr", "2d", 0.5, 0, 0.5], ["O", "4e", 0.1492, 0.2005, 0.4481], ["O", "4e", 0.2453, 0.7047, 0.4453], ["O", "4e", 0.3517, 0.0341, 0.2498]], "relaxed_in": "r²SCAN+U (U = 2.4 eV on Ni)", "starting_structure": "a calculated one from the Open Quantum Materials Database"}, "ground_state": {"method": "r²SCAN+U", "program": "our DFT code", "energy_above_hull_meV_per_atom": 8, "band_gap_eV": 4.2, "magnetic_order_without_4f_moments": "antiferromagnetic"}, "notes_on_the_results": {"notes": ["With 2% less and more volume (steps of 0.02 in ln V), and the shape and atoms relaxed, in the same magnetic order, the pressure changes by +3.45 and −3.14 GPa, which is a bulk modulus of 165 GPa. Each 1% of volume changes a by 0.29%, b by 0.34% and c by 0.34%, and the angles too.", "The r²SCAN+U gap changes by −53 meV when squeezed and by −21 meV when stretched. Those make no single slope. The squeezed side alone gives a dE/d ln V of 2.64 eV and the stretched side −1.05, and neither counts as a result.", "The least direct gap changes by −61 meV when squeezed and by −11 meV when stretched. Those make no single slope. The squeezed side alone gives a dE/d ln V of 3.03 eV and the stretched side −0.55, and neither counts as a result.", "The integral of the spin density's size, which is 0.21 μB per atom, changes by 0.00% when squeezed and by 0.00% when stretched, so d ln m/d ln V is 0.00."]}, "run_times": {"this_property": ["Our DFT code, r²SCAN+U relaxation in a fixed cell, 9 runs (40 atoms, 80 k-points, spin-polarised): from 44 s (1 step) to 2.2 min (4 steps) on 16 vCPUs (AMD EPYC), summing to 14 min.", "Our DFT code, r²SCAN+U single point with band energies, 3 runs (40 atoms, 80 k-points, spin-polarised): from 59 s (bands at 35 k-points) to 74 s (bands at 37 k-points) on 16 vCPUs (AMD EPYC), summing to 3.2 min.", "Together these used 4.6 vCPU-hours."]}}